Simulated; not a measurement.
{"formula": "Ba3LaO4", "space_group": "Pmn2_1", "property": "a calculation that gave no result", "of": {"calculation": "the spins' linear response", "settings": {"transition": "Curie", "functional": "r2SCAN"}}, "method": {"name": "the spins' linear response, for the crystal as relaxed in r²SCAN", "program": "dft"}, "notes": ["The remaining notes are on the crystal's structure and ground state.", "Without a U, r²SCAN can turn an insulating oxide or halide with moments into a metal.", "r²SCAN can give a metal moments that are too large, or that the real one lacks, and can choose the wrong order."], "caution": "The crystal's structure or ground state is in some doubt; see the notes after the results.", "structure": {"cell": {"a": 9.06, "b": 7.936, "c": 5.358}, "sites": [["Ba", "2a", 0, 0.1654, 0], ["Ba", "4b", 0.2476, 0.3407, 0.4992], ["La", "2a", 0, 0.8297, 0.5084], ["O", "2a", 0, 0.1245, 0.4975], ["O", "2a", 0, 0.8366, 0.9703], ["O", "4b", 0.2287, 0.6996, 0.4976]], "relaxed_in": "r²SCAN", "starting_structure": "a calculated one from the Alexandria database"}, "ground_state": {"method": "r²SCAN", "program": "dft", "energy_above_hull_meV_per_atom": 83, "magnetic_order": "ferromagnetic", "kind_of_order_is_decided_in_this_method": false}, "notes_on_the_results": {"notes": ["The calculation in r²SCAN gave no ordering temperature. The response couldn't be completed, as happens where a moment dies on the finer mesh or the state is unstable, so there are no values.", "The remaining notes are on the crystal's structure and ground state.", "The magnetic order is undecided, since no order with opposed spins was tried."]}, "run_times": {"this_calculation": ["r²SCAN single point (16 atoms, 54 k-points, spin-polarised, light settings): 28 s on 4 vCPUs (AMD EPYC).", "r²SCAN single point with exchange couplings, stopped by an error (16 atoms, 256 k-points, spin-polarised): 90 min on 32 vCPUs (AMD EPYC).", "Together these used 48 vCPU-hours."]}}